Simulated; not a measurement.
{"series": "La on Zn's site in different crystals, at a charge of +1, as a scatterer of heat", "what_changes": "the host, in order of its own conductivity", "about": "These values are gathered from the members' own records, and the series may have further members that aren't given here. A pair of members is compared in the methods that have both. The methods disagree on it if two put it in opposite orders, each by more than any stated margin, and it's otherwise too close to tell if one is within that margin. Signs are counted likewise. A percentage is null where the mean size is within the margin. Agreement between methods doesn't show that they're right.", "quantities": [{"quantity": "the thermal resistivity that 1e20 defects per cm³ add at 300 K, in m K/kW", "methods_and_checks": ["Each value is from VASP's force constants in that method, our T-matrix for one defect, and phono3py's Boltzmann equation, with our own sum over the three lowest branches. HSE06 and PBEsol take part of their force constants from r²SCAN, so the three aren't independent. Scattering by free carriers is left out, and for dopants that give them the measured added resistivity is typically four times r²SCAN's. For other impurities r²SCAN's is typically off by a factor of 1.6, either way. Both missed our pass mark of 1.5. Defects nearly always lower the conductivity, so the tally of signs says little here."], "members": [{"member": "ordered InGaZnO4", "r²SCAN": 29.4, "HSE06": 25.1, "PBEsol": 27.9}, {"member": "ZnO", "r²SCAN": 19.4, "HSE06": 17.9, "PBEsol": 19.6}], "agreement": {"all methods": {"on_each_member's_sign": {"agree": 2, "disagree": 0}, "on_each_pair's_order": {"agree": 1, "disagree": 0}}, "HSE06 against r²SCAN": {"on_each_member's_sign": {"agree": 2, "disagree": 0}, "on_each_pair's_order": {"agree": 1, "disagree": 0}, "mean_difference": -2.9, "mean_absolute_difference_as_percent_of_the_mean_size": 11.9, "mean_absolute_difference_in_changes_between_members_as_percent_of_their_mean_size": 28.0}, "PBEsol against r²SCAN": {"on_each_member's_sign": {"agree": 2, "disagree": 0}, "on_each_pair's_order": {"agree": 1, "disagree": 0}, "mean_difference": -0.65, "mean_absolute_difference_as_percent_of_the_mean_size": 3.5, "mean_absolute_difference_in_changes_between_members_as_percent_of_their_mean_size": 17.0}}}, {"quantity": "the fall in the conductivity, as a mean over directions, at 300 K with 1e20 defects per cm³, in per cent", "methods_and_checks": ["Each value is from VASP's force constants in that method, our T-matrix for one defect, and phono3py's Boltzmann equation, with our own sum over the three lowest branches. HSE06 and PBEsol take part of their force constants from r²SCAN, so the three aren't independent. Scattering by free carriers is left out, and for dopants that give them the measured added resistivity is typically four times r²SCAN's. For other impurities r²SCAN's is typically off by a factor of 1.6, either way. Both missed our pass mark of 1.5. Defects nearly always lower the conductivity, so the tally of signs says little here."], "members": [{"member": "ordered InGaZnO4", "r²SCAN": 42.0, "HSE06": 39.0, "PBEsol": 39.4}, {"member": "ZnO", "r²SCAN": 47.0, "HSE06": 48.0, "PBEsol": 46.3}], "agreement": {"margin": 1.0, "all methods": {"on_each_member's_sign": {"agree": 2, "disagree": 0}, "on_each_pair's_order": {"agree": 1, "disagree": 0}}, "HSE06 against r²SCAN": {"on_each_member's_sign": {"agree": 2, "disagree": 0}, "on_each_pair's_order": {"agree": 1, "disagree": 0}, "mean_difference": -1.0, "mean_absolute_difference_as_percent_of_the_mean_size": 4.5, "mean_absolute_difference_in_changes_between_members_as_percent_of_their_mean_size": 80.0}, "PBEsol against r²SCAN": {"on_each_member's_sign": {"agree": 2, "disagree": 0}, "on_each_pair's_order": {"agree": 1, "disagree": 0}, "mean_difference": -1.65, "mean_absolute_difference_as_percent_of_the_mean_size": 3.7, "mean_absolute_difference_in_changes_between_members_as_percent_of_their_mean_size": 38.0}}}, {"quantity": "the guest's mean stiffness against being moved alone, as a change in per cent from that of the atom that it replaces", "methods_and_checks": ["Each value is from VASP's force constants in that method, our T-matrix for one defect, and phono3py's Boltzmann equation, with our own sum over the three lowest branches. HSE06 and PBEsol take part of their force constants from r²SCAN, so the three aren't independent. Scattering by free carriers is left out, and for dopants that give them the measured added resistivity is typically four times r²SCAN's. For other impurities r²SCAN's is typically off by a factor of 1.6, either way. Both missed our pass mark of 1.5."], "members": [{"member": "ordered InGaZnO4", "r²SCAN": 56.0, "HSE06": 60.0, "PBEsol": 59.0}, {"member": "ZnO", "r²SCAN": 34.0, "HSE06": 41.0, "PBEsol": 38.0}], "agreement": {"margin": 2.0, "all methods": {"on_each_member's_sign": {"agree": 2, "disagree": 0}, "on_each_pair's_order": {"agree": 1, "disagree": 0}}, "HSE06 against r²SCAN": {"on_each_member's_sign": {"agree": 2, "disagree": 0}, "on_each_pair's_order": {"agree": 1, "disagree": 0}, "mean_difference": 5.5, "mean_absolute_difference_as_percent_of_the_mean_size": 12.2, "mean_absolute_difference_in_changes_between_members_as_percent_of_their_mean_size": 13.6}, "PBEsol against r²SCAN": {"on_each_member's_sign": {"agree": 2, "disagree": 0}, "on_each_pair's_order": {"agree": 1, "disagree": 0}, "mean_difference": 3.5, "mean_absolute_difference_as_percent_of_the_mean_size": 7.8, "mean_absolute_difference_in_changes_between_members_as_percent_of_their_mean_size": 4.5}}}]}